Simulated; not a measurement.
{"formula": "TiMn2", "space_group": "P6_3/mmc", "property": "surface energy and work function", "of": {"face": "(1 0 -1 0)", "termination": "Mn, with 2 Ti at 0.15 Å beneath it as cut"}, "method": {"name": "r²SCAN on a slab", "program": "dft", "known_error": "In our r²SCAN tests on four faces of Fe and Ni, work functions were 0.25 to 1.0 eV too low, and Fe's mean surface energy matched measurement; other magnets' are untested."}, "notes": ["The slab was started in the crystal's magnetic order, and no other was tried at the face.", "The surface stress is rough: in our test on one face of a metal, it went from 0.8 to 1.9 N/m with the mesh and the thickness.", "The moments are sizes, for each element's outermost atoms, however deep those lie. Each is within a sphere whose radius is about 0.4 of its atom's shortest bond, so a change in that bond at the face changes the value by that alone.", "The cut breaks 39.9 Ti–Mn (2.89 to 2.97 Å), 10.0 Mn–Mn (2.37 Å) and 10.0 Ti–Ti (3.18 Å) bonds per nm², for the two new faces together.", "The slab is bare and stoichiometric. A learned potential (PET-OMat) chose its cut and starting positions, from which r²SCAN relaxed it. A reconstruction may have been missed, and no other thickness was tried.", "The remaining notes are on the crystal's structure and ground state.", "r²SCAN can give a metal moments that are too large, or that the real one lacks, and can choose the wrong order."], "caution": "The crystal's structure or ground state is in some doubt; see the notes after the results.", "structure": {"cell": {"a": 4.985, "c": 7.91}, "sites": [["Ti", "4f", "1/3", "2/3", 0.0695], ["Mn", "2a", 0, 0, 0], ["Mn", "6h", 0.8277, 0.6554, 0.25]], "relaxed_in": "r²SCAN", "starting_structure": "a measured one from the Crystallography Open Database", "slab": {"atoms": 48, "thickness_A": 17.0, "surface_cell": {"a": 5.07, "b": 7.91, "gamma": 90.0}}}, "values": {"surface_energy_J_per_m2": 1.99, "work_function_eV": 4.07, "tensile_surface_stress_averaged_over_directions_N_per_m": -0.7, "outer_atoms_move_out_from_slab_middle_A": {"Mn": 0.16}, "moment_within_spheres_of_topmost_atoms_μB": {"Mn": 3.96, "Ti": 0.89}, "their_moment_within_spheres_in_the_crystal_μB": {"Mn": 2.85, "Ti": 0.49}}, "ground_state": {"method": "r²SCAN", "program": "dft", "energy_above_hull_meV_per_atom": 0, "magnetic_order": "antiferromagnetic"}, "notes_on_the_results": {"notes": ["The remaining notes are on the crystal's structure and ground state.", "Its volume ends 6% larger than in the measured structure from which it began, which is beyond the usual error.", "In its magnetic order, a distortion strains the crystal by up to 1.7% and shifts atoms by up to 0.09 Å, which is averaged out in the structure that is given."]}, "run_times": {"this_property": ["The learned potential PET-OMat, first guess at the structure, which DFT may not use (24 atoms): 14 s on 4 vCPUs (AMD EPYC).", "The learned potential PET-OMat, screening and relaxations of candidate slabs, 3 runs (at most 96 atoms): from 63 s (1 face) to 3.1 min (7 faces) on 16 vCPUs, summing to 5.6 min.", "r²SCAN relaxation in a fixed cell, 5 runs (spin-polarised, cell with vacuum): from 3.0 min (48 atoms, 40 k-points, 6 steps) to 18 min (72 atoms, 16 k-points, 10 steps) on 16 vCPUs (AMD EPYC), summing to 40 min.", "r²SCAN single point, 8 runs (spin-polarised): from 44 s (24 atoms, 693 k-points) to 13 min (72 atoms, 36 k-points, cell with vacuum) on 16 vCPUs (AMD EPYC), summing to 33 min.", "Together these used 21 vCPU-hours.", "These runs were for 5 cuts of its faces together."]}}